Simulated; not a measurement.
{"step": "Ti(CH3CH(CH3)OH)(NH2)* → Ti(NH2)* + CH3CH(CH3)OH*", "face": "TiN(100)", "about": "Part of a network of reactions for the thermal atomic layer deposition of TiN on itself. The slab was cut from the crystal at rev-vdW-DF2's lattice (a = 4.230 Å), and is 6.4 Å thick, with its lowest 50% of atoms held and N and Ti outermost. In rev-vdW-DF2 it had the lowest surface energy of 6 endings with the film's own formula, of 6 low-index faces that aren't polar, each in its smallest cell. In rev-vdW-DF2's tests of this slab with Cl, CO and an adatom, a finer k-mesh than the energies' moved an energy of adsorption by up to 0.03 eV (1.4%), a wider cell (where the site was the same) by 0.010 eV (0.5%), and more held layers by 0.12 eV (6.2%), where the percentages are of those energies' mean size. Its low work function can bring the program's warning of density in the vacuum, but 7.5 Å more vacuum moved the energies of NH₃, NH₂ and Br by under 0.001 eV (0.1% of their binding). Vibrations are taken on a rigid slab, so by the reduced mass the stretch of a bond to one of its N, other than H's, can be a quarter or more too low.", "method": "Plane-wave PAW DFT in our DFT code. rev-vdW-DF2 made the structures and vibrations, from starts that learned potentials proposed, and r²SCAN+rVV10, optB88-vdW and RPBE are single points on those structures. optB88-vdW is close kin to rev-vdW-DF2, so their agreement shows little, and RPBE has no dispersion, so it binds large fragments too weakly. A star marks what is adsorbed. Each fragment is alone in its cell on a clean face, where a film that grows is crowded and rough. Energies are electronic, with no zero-point energy unless they say so. The slab is Ti48N48, with its lowest 48 atoms held, in a cell of 1.07 nm² by 25 Å, with a dipole correction. Its k-mesh is 2×2 shifted for structures and 3×3 for energies, which are extrapolated from a Gaussian smearing of 0.2 eV. Each energy had a search for lower electronic states. rev-vdW-DF2's also tested for a magnet, and the other methods have spin only where it found one. Wavenumbers are with the slab held still, so by the reduced mass the stretch of a bond to one of its atoms is too low, by up to about half where that atom is much the lighter. Reactants and products are each at their lowest found, and apart, from runs that aren't among those timed here. Atoms count as bonded within 1.22 times the sum of their covalent radii plus 0.1 Å, and hollows of different stacking aren't told apart.", "search": "The learned potential PET-MAD began 18 scans and 40 guesses with the bonds half made, and refined the lowest, which it also tried at 24 other places. Another learned potential climbed from 32 copies of the lowest tops. A second search began from a low pose of Ti(CH3CH(CH3)OH)(NH2)* that DFT had relaxed, and DFT also tried pulling that apart. DFT tried 5 of the lowest paths, and a lower one may exist. Moves between sites and conformers are taken to be faster than the step. One calculator jumped between all these structures, which is the likely cause of any warning on its trajectory's energy.", "known_errors": ["Against 15 barriers of small molecules on Ru, Rh, Ir and NiAl, derived from measurements (three are those of functionals that match molecular beams, one of them RPBE), the mean absolute error was 0.41 eV (46% of the mean size) in rev-vdW-DF2, 0.50 (55%) in r²SCAN+rVV10, 0.35 (39%) in optB88-vdW and 0.16 (18%) in RPBE. On average rev-vdW-DF2 put the 7 from the gas 0.56 eV (77%) too low, the 5 splittings on the surface 0.29 eV (31%) too low and the 3 recombinations 0.28 eV (22%) too high. In rev-vdW-DF2, 29 differences between them of over 0.2 eV (0.87 on average) were 58% off, and 86% had the right sign. So rev-vdW-DF2 missed our pass mark (0.2 eV and 25%, with differences under 50% off and 85% right in sign). RPBE met it. Trends between faces are barely tested. No measured case had a halogen, a precursor or a large ligand, or was on Mo or a silicide.", "In all 26 whole reactions that were checked against tabulated enthalpies (of metal halides, carbonyls and RuO₄), all four methods put the way from the gaseous precursor to the film too far uphill, by a mean 1.6 to 1.9 eV a molecule (47% to 57% of the mean size). Their spread doesn't show this error, and how it's shared among the steps is unknown.", "A random 162 steps were searched again on PET-MAD alone, about three times as hard and from another seed. In rev-vdW-DF2 its top was over 0.1 eV lower (about 14% of a typical barrier) in 24, and that much higher in 11. Only 10 of the lower ones were converged saddles that lead to the products, and those were at most 0.5 eV lower.", "As a test of the program alone, VASP made r²SCAN+rVV10 single points on the same structures for 1099 steps of smaller fragments without spin. Its barriers differed from our DFT code's by a mean 0.004 eV (0.6% of their mean size), and by at most 0.03."], "outcome": "On the lowest proposed path DFT couldn't converge this step's saddle, so the barrier is only an estimate, which may be too high or too low. The top is no stationary point: DFT relaxed it with its reacting coordinates held where PET-MAD's path was highest, and with springs on any other bond within the adsorbate that was about to part. ", "reaction_energy_eV": {"rev-vdW-DF2": 0.3, "r²SCAN+rVV10": 0.26, "optB88-vdW": 0.29, "RPBE": 0.37, "range": "0.11 eV, 36% of their mean size (0.04 eV without RPBE)", "signs": "agree"}, "in_rev-vdW-DF2": {"apart": {"Ti(CH3CH(CH3)OH)(NH2)*": "Ti to 1 N and 4 Ti; N to 1 Ti", "Ti(NH2)*": "Ti to 1 N and 4 Ti; N to 1 Ti", "CH3CH(CH3)OH*": "O to 1 Ti"}, "at_the_top": {"bonds_to_the_slab_Å": {"Ti1–N(s)": [1.88], "Ti1–Ti(s)": [2.79, 2.89, 3.01, 3.11], "N14–Ti(s)": [2.25]}, "own_bonds_Å": {"C2–C6": 1.52, "C6–C8": 1.52, "C6–O12": 1.44, "Ti1–N14": 2.0}, "bader_charge_e": 0.19, "bader_charges_e": {"Ti1": 0.91, "C2": -0.0, "C6": 0.5, "C8": 0.02, "O12": -1.14, "N14": -1.29}, "work_function_eV": {"clean": 3.17, "with_it": 2.83}, "d_band_centre_of_the_bonded_atoms_when_clean_eV": 0.79, "moment_of_the_cell_μB": 0.78, "largest_move_of_a_slab_atom_Å": 0.15, "wavenumbers_cm-1": "105i 46 63 70 92 94 117 139 146 258 281 299 319 355 405 452 456 521 561 565 578 799 903 913 930 1070 1118 1154 1262 1312 1332 1351 1361 1426 1431 1441 1443 1456 2871 2893 2922 2966 2992 2997 3010 3234 3313 3410", "structure_Å": "Ti1 0.00 0.00 1.87; C2 -3.10 3.26 3.24; H3 -3.63 3.66 2.35; H4 -3.27 3.97 4.06; H5 -2.02 3.23 3.03; C6 -3.64 1.88 3.59; H7 -3.16 1.54 4.53; C8 -5.15 1.88 3.78; H9 -5.46 2.53 4.61; H10 -5.64 2.23 2.85; H11 -5.50 0.86 3.98; O12 -3.34 0.91 2.57; H13 -2.80 1.32 1.84; N14 1.96 0.14 2.21; H15 2.52 -0.63 2.59; H16 2.30 1.03 2.60; Ti(s) 0.43 -2.37 -0.09; Ti(s) -0.39 1.95 -0.08; Ti(s) 2.17 0.20 -0.03; Ti(s) -2.14 -0.71 -0.13; N(s) 0.00 -0.22 0.00"}}, "run_times": ["a search for a fragment's poses with the learned potential PET-MAD (112 atoms): 788 s on 16 vCPUs (AMD EPYC).", "a search for a step's saddles with the learned potential PET-MAD, 2 runs (112 atoms): 2,312 to 2,362 s each on 16 vCPUs (Intel Xeon).", "rev-vdW-DF2 search for a saddle and its ends in our DFT code, with the learned potential PET-MAD choosing the steps, 5 runs (112 atoms): 1,250 to 14,388 s each on 16 vCPUs (AMD EPYC, Intel Xeon).", "rev-vdW-DF2 relaxation of a slab in our DFT code (96 atoms): 72 s on 16 vCPUs (Intel Xeon).", "rev-vdW-DF2 single point on a slab in our DFT code, with a search for lower electronic states, 2 runs (96 atoms): 53 to 339 s each on 16 vCPUs (AMD EPYC, Intel Xeon).", "r²SCAN+rVV10 single point on a slab in our DFT code, with a search for lower electronic states (96 atoms): 141 s on 16 vCPUs (AMD EPYC).", "optB88-vdW single point on a slab in our DFT code, with a search for lower electronic states (96 atoms): 53 s on 16 vCPUs (AMD EPYC).", "RPBE single point on a slab in our DFT code, with a search for lower electronic states (96 atoms): 125 s on 16 vCPUs (Intel Xeon).", "searches for saddles and their ends with a learned potential, and not DFT (112 atoms): 40 s on one shared H100.", "rev-vdW-DF2 relaxation of a held top in our DFT code, with the learned potential PET-MAD choosing the steps (112 atoms): 331 s on 16 vCPUs (Intel Xeon).", "rev-vdW-DF2 single point on a slab in our DFT code, with a search for lower electronic states (112 atoms): 243 s on 32 vCPUs (AMD EPYC).", "r²SCAN+rVV10 single point on a slab in our DFT code, with a search for lower electronic states (112 atoms): 676 s on 32 vCPUs (AMD EPYC).", "optB88-vdW single point on a slab in our DFT code, with a search for lower electronic states (112 atoms): 247 s on 32 vCPUs (AMD EPYC).", "RPBE single point on a slab in our DFT code, with a search for lower electronic states (112 atoms): 194 s on 32 vCPUs (AMD EPYC).", "rev-vdW-DF2 force constants of an adsorbate by finite differences in our DFT code, 3 runs (112 atoms): 1,014 to 2,855 s each on 16 vCPUs (AMD EPYC, Intel Xeon)."]}